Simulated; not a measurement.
{"formula": "HfRuAl", "space_group": "P-62m", "property": "orbital make-up of the electronic states", "method": {"name": "r²SCAN, with Löwdin's projections of the states", "program": "our DFT code", "known_error": "In our tests on 61 crystals, our DFT code and VASP agreed within 0.05 eV on a centre and 1 point on a share nine times in ten, but another choice of orbitals often changes a share by 10 to 60% of itself, and typically moves a centre by 0.1 eV, or by 0.3 for an early metal's d and 0.7 for a metal's p."}, "notes": ["Our DFT code projects the states on free atoms' orbitals, made orthogonal by Löwdin's method, and our own script averages over energy, so counts and shares are approximate.", "A shell's centre is the mean energy of the middle 80% of its filled states, over all its element's atoms, and its marks are the means around their 10% and 90% points. Its count includes its share of the bonds, so a formally empty shell has one too.", "Energies are from the Fermi level, and states are counted down to −12 eV, or −17 for Hf 5d and Al 3p. A shell may have gaps between its marks, so its centre is a mean and needn't be a level. Weight in a distant band can pull a mark far out, and the centre too.", "Densities of states are of both spins, and are converged to about 5%, except beside narrow peaks and in dips. Those at the Fermi level are averaged over about 0.1 eV, so beside a steep edge they take in its tail.", "The rest of the states lies in shells that aren't named, such as most elements' outer s, or in no orbital, as between the atoms. Most metals' empty p shells aren't projected on, so their neighbours' counts and shares take in part of that weight.", "These states are calculated without spin–orbit coupling, which would split Hf 5d."], "structure": {"cell": {"a": 7.288, "c": 3.255}, "sites": [["Hf", "3f", 0.3949, 0, 0], ["Ru", "1a", 0, 0, 0], ["Ru", "2d", "1/3", "2/3", 0.5], ["Al", "3g", 0.7309, 0, 0.5]], "relaxed_in": "r²SCAN", "starting_structure": "a calculated one from the Alexandria database"}, "values": {"filled_shells": {"Hf 5d": {"electrons_per_atom": 2.9, "centre_eV": -2.46, "lower_mark_eV": -5.2, "upper_mark_eV": -0.3}, "Ru 4d": {"electrons_per_atom": 7.5, "centre_eV": -2.41, "lower_mark_eV": -4.2, "upper_mark_eV": -1.1}, "Al 3p": {"electrons_per_atom": 2.1, "centre_eV": -3.08, "lower_mark_eV": -6.0, "upper_mark_eV": -0.4}}, "states_at_the_fermi_level_per_eV_per_atom": 0.66, "mean_states_per_eV_per_atom_in_ranges_from_the_fermi_level": {"−1.5 to 0 eV": 0.7, "−0.3 to 0 eV": 0.75, "0 to 0.3 eV": 0.52, "0 to 1.5 eV": 0.41}, "shares_at_the_fermi_level_percent": {"Hf 5d": 41, "Al 3p": 25, "Ru 4d": 24, "the rest": 11}, "states_at_the_fermi_level_per_eV_per_atom_of_its_element": {"Hf 5d": 0.8, "Ru 4d": 0.47, "Al 3p": 0.5}}, "ground_state": {"method": "r²SCAN", "program": "our DFT code", "energy_above_hull_meV_per_atom": 89, "magnetic_order": "none"}, "notes_on_the_results": {"notes": ["Within 1.5 eV of the Fermi level the density of states, per eV and atom and averaged over about 0.1 eV, is highest (1.12) at −1.30 eV. It stays above half of that from −2.88 to −1.07 eV, which reaches beyond those 1.5 eV. Within 1.5 eV of the Fermi level it is lowest (0.26) at +1.45 eV."]}, "run_times": {"this_property": ["Our DFT code, r²SCAN single point with density of states (9 atoms, 396 k-points, 2,420-point k-mesh for the density of states): 40 s on 16 vCPUs (Intel Xeon)."]}}